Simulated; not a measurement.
{"formula": "Nb4Ir5Sb5", "space_group": "I-4", "property": "relaxed structure and formation energy", "method": {"name": "r²SCAN", "program": "our DFT code", "known_error": "On compounds other than oxides and halides in our tests, it missed measured formation enthalpies by 0.06 eV per atom and volumes by 1.6% on average. Its competing phases and elements may have used one too. Put on one zero, their energies agreed within 0.13 meV per atom in nine of ten, but about one magnetic run in fifty ended in another state."}, "notes": ["A learned potential took the relaxation's first steps, and DFT finished it. No distortion of lower symmetry was looked for, except any that an order of spins or orbitals brings, so the crystal may be unstable against one.", "The values with spin–orbit coupling rest on a further run, with no atom moved. All the others leave it out. In our tests on six compounds, our DFT code and VASP differed by 0.01 eV per atom on average in the coupling's effect on the formation energy.", "The hull is built from a list of measured and predicted phases of these elements, in the same method. Most of those were relaxed by a learned potential and then loosely by DFT, which in a few left the potential's cell as it was.", "In our tests the cohesive energies of 22 transition metals missed by 0.4 eV per atom on average, and a compound carries its elements' errors in proportion.", "A label such as Ir1 counts that element's sites, in the structure's order.", "The formation energy is relative to bcc Nb, fcc Ir and rhombohedral Sb.", "Our list of phases has no other structure of this formula, so none was compared."], "caution": "Some of these results are doubtful; see the notes after them.", "values": {"formation_energy_eV_per_atom": -0.618, "energy_above_hull_meV_per_atom": 0, "cohesive_energy_eV_per_atom": 5.91, "band_gap_eV": 0.86, "gap_is_direct": false, "least_direct_gap_eV": 1.29, "density_g_per_cm3": 10.93, "volume_Å3_per_atom": 21.07, "magnetic_order": "none", "formation_energy_with_spin_orbit_eV_per_atom": -0.605, "band_gap_with_spin_orbit_eV": 0.85, "least_direct_gap_with_spin_orbit_eV": 1.19, "dimensions_of_bonding": 3, "is_polar": false, "nearest_neighbours_Å": {"Nb–Ir": 2.58, "Ir–Sb": 2.63}, "neighbours": {"Nb": "4 Ir at 2.58 to 2.67 Å and 6 Sb at 3.04 to 3.25 Å", "Ir1": "4 Nb at 2.67 Å and 4 Sb at 2.75 Å", "Ir2": "3 Nb (1 at 2.58, 1 at 2.62 and 1 at 2.63 Å) and 4 Sb at 2.63 to 2.73 Å", "Sb1": "4 Ir at 2.73 Å and 4 Nb at 3.09 Å", "Sb2": "4 Ir at 2.63 to 2.75 Å and 5 Nb at 3.04 to 3.25 Å"}, "lowest_mixture_of_other_formulas": [{"formula": "NbIr3", "space_group": "P6_3/mmc", "share_of_atoms": 0.385, "formation_energy_eV_per_atom": -0.687, "structure_is_by_analogy": true}, {"formula": "Nb5Sb4", "space_group": "I4/m", "share_of_atoms": 0.341, "formation_energy_eV_per_atom": -0.367, "structure_is_from": "the Materials Project"}, {"formula": "IrSb3", "space_group": "Im-3", "share_of_atoms": 0.274, "formation_energy_eV_per_atom": -0.403, "structure_is_from": "the Materials Project"}], "energy_above_that_mixture_meV_per_atom": -118}, "structure": {"cell": {"a": 9.739, "c": 6.22}, "sites": [["Nb", "8g", 0.0974, 0.1986, 0.2541], ["Ir", "2a", 0, 0, 0], ["Ir", "8g", 0.1084, 0.7144, 0.4763], ["Sb", "2c", 0, 0.5, 0.25], ["Sb", "8g", 0.0892, 0.2182, 0.7573]], "relaxed_in": "r²SCAN", "before_relaxation": {"source": "a calculated one from the Open Quantum Materials Database", "space_group": "I-4", "cell": {"a": 9.791, "c": 6.249}, "sites": [["Nb", "8g", 0.0975, 0.1985, 0.2541], ["Ir", "2a", 0, 0, 0], ["Ir", "8g", 0.1083, 0.7143, 0.4765], ["Sb", "2c", 0, 0.5, 0.25], ["Sb", "8g", 0.0889, 0.2184, 0.7577]]}}, "notes_on_the_results": {"notes": ["The NbIr₃ in the mixture lies 9 meV per atom below a measured form, which is in space group Pm-3m (COD 1538111).", "The relaxed crystal is itself among the listed phases, one from OQMD.", "No moments survive from a start with parallel spins.", "The band gap is indirect, from the zone-boundary point k = (0.5, 0, 0.5) to the zone-boundary point k = (0.5, 0.5, 0). The least direct gap lies at the zone-boundary point k = (0.5, 0.5, 0). Here k is in the reciprocal axes of the conventional cell.", "Without spin–orbit coupling, a narrow gap in r²SCAN of a compound of Sb, Te, Hg or Tl can be too wide as well as too narrow."]}, "run_times": {"relaxation_and_ground_state": ["The learned potential PET-MAD, first guess at the structure, which DFT may not use (14 atoms): 15 s on 4 vCPUs (AMD EPYC).", "Our DFT code, r²SCAN single point, 3 runs (14 atoms): from 11 s (45 k-points) to 29 s (160 k-points) on 4 vCPUs (AMD EPYC), summing to 66 s.", "Our DFT code, r²SCAN relaxation (14 atoms, 81 k-points, 5 steps): 20 s on 16 vCPUs (AMD EPYC).", "Our DFT code, r²SCAN single point with band energies (14 atoms, 96 k-points, bands at 61 k-points): 21 s on 16 vCPUs (AMD EPYC).", "Our DFT code, r²SCAN single point with band energies (14 atoms, 96 k-points, bands at 12 k-points): 22 s on 4 vCPUs (AMD EPYC).", "Our DFT code, r²SCAN+SOC single point with band energies (14 atoms, 45 k-points, bands at 9 k-points): 25 s on 16 vCPUs (AMD EPYC).", "Together these used 24 vCPU-minutes."]}}